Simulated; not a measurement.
{"formula": "SrCu9Ge4", "space_group": "I4/mcm", "property": "plasma frequency and Fermi velocity", "method": {"name": "r²SCAN", "program": "The DFT code and BoltzTraP2 26.3.1", "known_error": "In our tests on 28 metals, its plasma frequencies missed the measured ones by 13% in the median and were mostly too high, most of all in the magnets Fe and FeSn, at 1.7 and 2.6 times the measured."}, "notes": ["BoltzTraP2 interpolated the bands from 126 irreducible k-points. The sums over the Fermi surface are at 300 K, without spin–orbit coupling. The plasma frequency is Drude's, unscreened. All electrons are taken to have one mean free path λ, which isn't calculated. Correlations that make electrons heavier are left out."], "values": {"plasma_frequency_eV": 3.31, "rms_fermi_velocity_1e5_m_per_s": 5.87, "resistivity_times_mean_free_path_1e-16_ohm_m2": 27.9, "lowest_plasma_frequency_eV": 3.08, "highest_plasma_frequency_eV": 3.42, "resistivity_times_mean_free_path_along_best_axis_1e-16_ohm_m2": 25.1, "resistivity_times_mean_free_path_along_worst_axis_1e-16_ohm_m2": 35.6}, "structure": {"cell": {"a": 8.225, "c": 11.858}, "sites": [["Sr", "4a", 0, 0, 0.25], ["Cu", "4d", 0, 0.5, 0], ["Cu", "16k", 0.0622, 0.2033, 0], ["Cu", "16l", 0.1174, 0.6174, 0.3216], ["Ge", "16l", 0.1788, 0.6788, 0.1211]], "relaxed_in": "r²SCAN", "starting_structure": "a measured one from the Crystallography Open Database"}, "ground_state": {"method": "r²SCAN", "program": "dft", "energy_above_hull_meV_per_atom": 0, "magnetic_order": "none"}, "notes_on_the_results": {"notes": ["The plasma frequency is 3.42 eV in the ab plane and 3.08 along c, with a root mean square of 3.31. On their own k-mesh, these sums have 0.17 states per eV and atom at the Fermi level.", "The resistivity times λ is 25.1 × 10⁻¹⁶ Ω m² in the ab plane and 35.6 along c, with a harmonic mean of 27.9."]}, "run_times": {"this_property": ["r²SCAN single point with band energies, 5 runs (28 atoms, 5×5×5 k-mesh): from 19 s (bands at 27 k-points) to 1.8 min (bands at 320 k-points) on 16 vCPUs (AMD EPYC), summing to 5.1 min.", "BoltzTraP2, band interpolation and Boltzmann transport, 3 runs (28 atoms, 6 bands): from 3 s (27 irreducible k-points) to 5 s (126 irreducible k-points) on 4 vCPUs (AMD EPYC), summing to 11 s.", "Together these used 83 vCPU-minutes."]}}